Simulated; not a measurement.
{"formula": "Sc3Sn", "space_group": "Pm-3m", "property": "relaxed structure and formation energy", "method": {"name": "r²SCAN", "program": "dft", "known_error": "On alloys and other crystals with few anions or none in our tests, it missed measured formation enthalpies by 0.05 eV per atom and volumes by 1.5% on average. Its competing phases and elements may have used any of our builds. Put on one zero, their energies agreed within 0.13 meV per atom in nine of ten, but about one magnetic run in fifty ended in another state."}, "notes": ["A learned potential took the relaxation's first steps, and DFT finished it. No distortion of lower symmetry was looked for, except any that an order of spins or orbitals brings, so the crystal may be unstable against one.", "The values with spin–orbit coupling rest on a further run, with no atom moved and the spins started along c. All the others leave it out.", "The hull is built from a list of measured and predicted phases of these elements, in the same method. Most of those were relaxed by a learned potential and then loosely by DFT, which in a few left the potential's cell as it was.", "In our tests the cohesive energies of 22 transition metals missed by 0.4 eV per atom on average, and a compound carries its elements' errors in proportion.", "The states at the Fermi level are averaged over about 0.1 eV.", "The formation energy is relative to hcp Sc (ferromagnetic in r²SCAN, unlike the real metal; the moments lower that metal by about 40 meV per Sc atom) and grey Sn.", "The relaxed crystal is itself among the listed phases, one from the Materials Project.", "r²SCAN puts grey tin, the reference for Sn, about 0.1 eV per atom too far below white tin, the metal (against the real difference in Mehl et al., arXiv:2010.07168). So a metal's formation energy can be about 0.1 eV too high for each Sn atom, as our fit to measured intermetallics also finds, with a wide scatter. That changes its energy above the hull only where elemental Sn is a competing phase.", "r²SCAN can give a metal moments that are too large, or that the real one lacks, and can choose the wrong order."], "caution": "Some of these results are doubtful; see the notes after them.", "structure": {"cell": {"a": 4.516}, "sites": [["Sc", "3c", 0, 0.5, 0.5], ["Sn", "1a", 0, 0, 0]], "relaxed_in": "r²SCAN", "before_relaxation": {"source": "a calculated one from the Materials Project", "space_group": "Pm-3m", "cell": {"a": 4.52}, "sites": [["Sc", "3c", 0, 0.5, 0.5], ["Sn", "1a", 0, 0, 0]]}}, "values": {"formation_energy_eV_per_atom": -0.502, "energy_above_hull_meV_per_atom": 7, "cohesive_energy_eV_per_atom": 4.34, "band_gap_eV": 0.0, "states_at_fermi_level_per_eV_per_atom": 0.63, "unenhanced_sommerfeld_coefficient_mJ_per_K2_per_mol_of_atoms": 1.48, "density_g_per_cm3": 4.57, "volume_Å3_per_atom": 23.02, "magnetic_order": "ferromagnetic", "kind_of_order_is_decided_in_this_method": true, "net_moment_μB_per_formula_unit": 2.67, "formation_energy_with_spin_orbit_eV_per_atom": -0.502, "band_gap_with_spin_orbit_eV": 0.0, "states_at_fermi_level_with_spin_orbit_per_eV_per_atom": 0.63, "dimensions_of_bonding": 3, "is_polar": false, "nearest_neighbours_Å": {"Sc–Sc": 3.19, "Sc–Sn": 3.19}, "neighbours": {"Sc": "8 Sc at 3.19 Å and 4 Sn at 3.19 Å [cuboctahedron]", "Sn": "12 Sc at 3.19 Å [cuboctahedron]"}, "lowest_mixture_of_other_formulas": [{"formula": "Sc5Sn3", "space_group": "P6_3/mcm", "share_of_atoms": 0.667, "formation_energy_eV_per_atom": -0.753, "structure_is_from": "the Materials Project"}, {"formula": "Sc", "share_of_atoms": 0.333}], "energy_above_that_mixture_meV_per_atom": 0}, "notes_on_the_results": {"notes": ["The crystal lies 7 meV per atom above another structure of this formula, one from the Materials Project in space group P6_3/mmc. That structure has a formation energy of −0.509 eV per atom and 22.8 Å³ per atom, and is listed with 8 atoms in its primitive cell. On its own mesh of k-points, that structure's gap is zero in r²SCAN."]}, "run_times": {"relaxation_and_ground_state": ["The learned potential PET-MAD, first guess at the structure, which DFT may not use (4 atoms): 11 s on 4 vCPUs (AMD EPYC).", "r²SCAN single point, 9 runs: from 4 s (4 atoms, 500 k-points, light settings) to 41 s (8 atoms, 486 k-points, spin-polarised) on 4 vCPUs (AMD EPYC), summing to 2.0 min.", "r²SCAN single point, 2 runs (16 atoms, spin-polarised): 11 s (108 k-points, light settings) and 17 s (256 k-points) on 16 vCPUs (AMD EPYC).", "r²SCAN relaxation (4 atoms, 500 k-points, spin-polarised, 4 steps): 10 s on 4 vCPUs (AMD EPYC).", "r²SCAN relaxation, 3 runs (spin-polarised): from 14 s (4 atoms, 2,916 k-points, 4 steps) to 16 s (16 atoms, 108 k-points, 5 steps) on 16 vCPUs (AMD EPYC), summing to 44 s.", "r²SCAN single point with band energies (4 atoms, 2,916 k-points, bands at 118 k-points, spin-polarised): 22 s on 4 vCPUs (AMD EPYC).", "r²SCAN single point with density of states (4 atoms, 1,458 k-points, spin-polarised): 15 s on 4 vCPUs (AMD EPYC).", "r²SCAN+SOC single point with density of states (4 atoms, 1,458 k-points): 21 s on 16 vCPUs (AMD EPYC).", "Together these used 37 vCPU-minutes."]}}